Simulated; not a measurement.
{"formula": "RbSc(CO3)2", "space_group": "C2/c", "property": "effective masses", "method": {"name": "r²SCAN without spin–orbit coupling or phonons, as the bare bands' conductivity masses, averaged over each edge's carriers at 300 K", "program": "The DFT code and BoltzTraP2 26.3.1", "known_error": "We have no test on bands as narrow as its holes', whose masses depend strongly on the functional, and whose real carriers often hop as small polarons, while in our tests the electrons' masses of 12 semiconductors were 8% off HSE06's."}, "notes": ["A carrier's mass is the harmonic mean over directions.", "The distance to the next band is the least at one k-point, among the states within 0.1 eV of the edge.", "Coordinates of k are in the reciprocal axes of the conventional cell.", "The remaining notes are on the crystal's structure and ground state.", "The gap in r²SCAN is typically 20 to 30% too narrow, by our tests."], "caution": "The crystal's structure or ground state is in some doubt; see the notes after the results.", "values": {"electron_mass_mₑ": 1.4, "electron_masses_by_direction_mₑ": {"along b": 1.1, "at 6° from the normal to the bc plane": 1.2, "at 6° from c": 3.1}, "electron_density_of_states_mass_mₑ": 1.5, "effective_density_of_conduction_states_at_300_K_per_cm3": 4.6e+19, "conduction_bottom_at": "zone-boundary point k = (0, 1, 0)", "distance_to_the_next_conduction_band_eV": 0.1, "hole_mass_mₑ": 4.8, "hole_masses_by_direction_mₑ": {"along b": 3.2, "at 6° from a": 3.5, "at 6° from the normal to the ab plane": 30}, "hole_density_of_states_mass_mₑ": 7.5, "effective_density_of_valence_states_at_300_K_per_cm3": 5.1e+20, "valence_top_at": "Γ", "distance_to_the_next_valence_band_eV": 0.0}, "structure": {"cell": {"a": 8.587, "b": 9.525, "c": 6.959, "beta": 110.31}, "sites": [["Rb", "4e", 0, 0.1003, 0.25], ["Sc", "4e", 0, 0.6635, 0.25], ["C", "8f", 0.2052, 0.3921, 0.2116], ["O", "8f", 0.086, 0.3362, 0.0655], ["O", "8f", 0.1559, 0.1727, 0.7103], ["O", "8f", 0.1881, 0.4877, 0.7844]], "relaxed_in": "r²SCAN", "starting_structure": "a calculated one from the Alexandria database"}, "ground_state": {"method": "r²SCAN", "program": "dft", "energy_above_hull_meV_per_atom": 11, "magnetic_order": "none"}, "notes_on_the_results": {"notes": ["The remaining notes are on the crystal's structure and ground state.", "The crystal lies 11 meV per atom above another structure of this formula, one from our own calculations in space group R-3."]}, "run_times": {"this_property": ["r²SCAN single point with band energies, 5 runs (20 atoms, 45 k-points): from 8 s (bands at 63 k-points) to 52 s (bands at 320 k-points) on 16 vCPUs (Intel Xeon), summing to 2.2 min.", "BoltzTraP2, band interpolation and Boltzmann transport (20 atoms, 6 bands, 581 irreducible k-points): 7 s on 4 vCPUs (AMD EPYC).", "Together these used 36 vCPU-minutes."]}}